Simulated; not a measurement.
{"formula": "CrMn2AlC", "space_group": "P4/mmm", "property": "magnetic ground state among collinear orders", "method": {"name": "r²SCAN", "program": "dft", "known_error": "On metals of V to Ni other than oxides and halides in our tests, it told rightly whether a magnet has a net moment or is an antiferromagnet in 82 of 96, made strong magnets' net moments 14% too large on average, and gave moments to 13 of 22 that have no magnetic order. Its competing phases and elements may have used any of our builds. Put on one zero, their energies agreed within 0.13 meV per atom in nine of ten, but about one magnetic run in fifty ended in another state."}, "notes": ["The moments are spins alone, and a site's is that within a sphere whose radius is about 0.4 of its atom's shortest bond.", "r²SCAN puts the magnetic metals Cr, Fe and Co too low in energy beside many of their compounds, so one that has been made can seem unstable, most of all where that element is among its competing phases.", "Plain r²SCAN's moments in the antiferromagnetic metals that we tested were about right where the measured ones are large, but 1 to 2 μB too high where those are about 2 μB or less. Plain r²SCAN also gives moments, small or large, to many metals that have no magnetic order."], "caution": "Some of these results are doubtful; see the notes after them.", "structure": {"cell": {"a": 3.95, "c": 3.868}, "sites": [["Cr", "1a", 0, 0, 0], ["Mn", "2e", 0, 0.5, 0.5], ["Al", "1c", 0.5, 0.5, 0], ["C", "1b", 0, 0, 0.5]], "relaxed_in": "r²SCAN", "starting_structure": "a calculated one from the Alexandria database"}, "values": {"magnetic_order": "antiferromagnetic", "kind_of_order_is_decided_in_this_method": true, "net_moment_μB_per_formula_unit": 0.0, "site_moments_μB": {"Mn": [2.84, -2.84]}, "list_of_orders": [{"order": "the ground state's order (spins opposed in half of the Mn–Mn pairs at 2.79 Å)", "energy_meV_per_magnetic_atom": -49}, {"order": "spins opposed in half of the Cr–Mn pairs at 2.78 Å and none of the Mn–Mn pairs at 2.79 Å (2.0 μB on Cr)", "energy_meV_per_magnetic_atom": -42}, {"order": "parallel spins (1.9 μB on Cr)", "energy_meV_per_magnetic_atom": 0}, {"order": "Cr opposed to Mn (spins opposed in all of the Cr–Mn pairs at 2.78 Å and none of the Mn–Mn pairs at 2.79 Å) (1.7 μB on Cr)", "energy_meV_per_magnetic_atom": 88}]}, "ground_state": {"method": "r²SCAN", "program": "dft", "energy_above_hull_meV_per_atom": 13}, "notes_on_the_results": {"notes": ["By their coarse meshes of k-points, the list's energies can be several meV off.", "Spins are opposed in half of the Mn–Mn pairs at 2.79 Å and in all at 3.87 Å. The spins form alternating (111) layers, 2.3 Å apart.", "This is the lowest state found from 14 collinear starts. The list's distances and energies, per Mn, are from rougher runs with fewer k-points, on the structure relaxed from parallel spins. With the two compared states relaxed and with the full k-points, this state lies 62 meV per Mn below parallel spins. The list leaves out further states, from +53 up.", "In its magnetic order, a distortion strains the crystal by up to 1.3%, which is averaged out in the structure that is given."]}}